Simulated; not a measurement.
{"formula": "LuFeBr", "space_group": "P-3m1", "property": "magnetic ground state among collinear orders", "method": {"name": "r²SCAN+rVV10", "program": "dft", "known_error": "On oxides and halides that come out as metals without a U in our tests, it told rightly whether a magnet has a net moment or is an antiferromagnet in 25 of 44, and gave moments to 32 of 38 that have no magnetic order. Its competing phases and elements may have used any of our builds. Put on one zero, their energies agreed within 0.13 meV per atom in nine of ten, but about one magnetic run in fifty ended in another state."}, "notes": ["The moments are spins alone, and a site's is that within a sphere whose radius is about 0.4 of its atom's shortest bond.", "Moments that are too large can reverse the polarisation's sign, as they do in iron.", "In our tests, without rVV10, r²SCAN made most magnetic metals' net moments too large, a few by over half. A weak moment can be several times too large, and even a large one may not be real.", "Without a U, r²SCAN+rVV10 can turn an insulating oxide or halide with moments into a metal."], "caution": "Some of these results are doubtful; see the notes after them.", "values": {"magnetic_order": "ferromagnetic", "kind_of_order_is_decided_in_this_method": false, "net_moment_μB_per_formula_unit": 1.15, "magnetisation_T": 0.2, "site_moments_μB": {"Lu": -0.15, "Fe": 1.61}, "spin_polarisation_at_fermi_level_percent": -28, "list_of_orders": [{"order": "spins opposed in none of the Fe–Fe pairs at 2.19 Å, none at 4.38 Å and all at 10.79 Å", "energy_meV_per_magnetic_atom": -0.2}, {"order": "spins opposed in none of the Fe–Fe pairs at 2.19 Å, none at 4.38 Å and half at 10.79 Å", "energy_meV_per_magnetic_atom": -0.1}, {"order": "parallel spins", "energy_meV_per_magnetic_atom": 0}, {"order": "spins opposed in 1/3 of the Fe–Fe pairs at 2.19 Å, 2/3 at 4.38 Å and all at 10.79 Å", "energy_meV_per_magnetic_atom": 69}, {"order": "spins opposed in all of the Fe–Fe pairs at 2.19 Å, all at 4.38 Å and all at 10.79 Å (1.2 μB on Fe)", "energy_meV_per_magnetic_atom": 184}]}, "structure": {"cell": {"a": 3.793, "c": 10.781}, "sites": [["Lu", "2c", 0, 0, 0.1784], ["Fe", "2d", "1/3", "2/3", 0.005], ["Br", "2d", "1/3", "2/3", 0.6482]], "relaxed_in": "r²SCAN+rVV10", "starting_structure": "a calculated one from the Open Quantum Materials Database"}, "ground_state": {"method": "r²SCAN+rVV10", "program": "dft", "energy_above_hull_meV_per_atom": 42}, "notes_on_the_results": {"notes": ["By their coarse meshes of k-points, the list's energies can be several meV off.", "The polarisation is averaged over about 0.1 eV, and is negative since it favours the minority spin.", "The magnetic order is undecided, since the lowest states are too close to rank with confidence. One of them has opposed spins and no net moment, and the values are for another.", "This is the lowest state found from 16 collinear starts. The list's distances and energies, per Fe, are from rougher runs with fewer k-points, on the structure relaxed from parallel spins. With the two compared states relaxed and with the full k-points, the best other state lies within 0.1 meV per Fe of it. The list leaves out further states, from +94 up."]}}